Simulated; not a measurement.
{"formula": "KY(TeO3)2", "space_group": "Pnma", "property": "an insulator's quasiparticle gap, as photoemission measures it", "method": {"name": "a repeat of G₀W₀, starting from the crystal as relaxed in r²SCAN", "program": "VASP 6.6.1", "settings": {"start": "r²SCAN"}, "as_run": ["G₀W₀ was repeated only on a coarser k-mesh and with the smaller bases, with no estimate of the repeat's own error. The corrections for finer meshes and for the largest basis are our DFT code's in both results, and are unchecked."], "by_quantity": ["band gap, least direct gap: G₀W₀ from r²SCAN"], "the_first_calculation_in_general": "One step of many-body perturbation theory corrects a starting functional's band edges for screened exchange and correlation. Excitons, phonons and spin–orbit coupling, which usually lower absorption edges, are left out. Started from r²SCAN it averaged 0.1 eV above 24 simple solids' measured gaps, and started from HSE06 0.3, scattering by 0.2. From r²SCAN, shallow filled d levels left gaps too narrow, by 1.4 eV in CuCl and 0.5 in ZnO, probably partly because our basis is incomplete. Our DFT code calculates the quasiparticle levels. Our own scripts extrapolate them in plane waves and k-points, interpolate the corrections onto the crystal's denser bands, and for heavy atoms may estimate spin–orbit coupling from its effect in r²SCAN."}, "notes": ["VASP repeated G₀W₀ from r²SCAN on the ground state's structure, with its own PAW files, on 2 k-points. VASP also repeated the runs that extrapolate the basis, up to a cutoff of 165 eV in the screening, on a coarse mesh. The corrections for finer meshes and higher cutoffs are our DFT code's."], "caution": "Some of these results are doubtful; see the notes after them.", "values": {"band_gap_by_G₀W₀_from_r²SCAN_in_eV": 5.29, "least_direct_gap_by_G₀W₀_from_r²SCAN_in_eV": 5.29, "excess_of_the_least_direct_gap_over_the_band_gap_by_G₀W₀_from_r²SCAN_in_eV": 0}, "structure": {"cell": {"a": 13.617, "b": 6.013, "c": 8.601}, "sites": [["K", "4c", 0.1277, 0.25, 0.002], ["Y", "4c", 0.4086, 0.25, 0.7882], ["Te", "4c", 0.1975, 0.25, 0.5055], ["Te", "4c", 0.4205, 0.25, 0.2205], ["O", "4c", 0.3318, 0.25, 0.5534], ["O", "4c", 0.4791, 0.25, 0.0242], ["O", "8d", 0.0099, 0.5135, 0.8065], ["O", "8d", 0.2012, 0.0106, 0.368]], "relaxed_in": "r²SCAN", "starting_structure": "a measured one from the Crystallography Open Database"}, "notes_on_the_results": {"notes": ["Band gap by G₀W₀: 5.29 eV with VASP's runs in place of those of our DFT code, against 5.30 from our DFT code alone.", "G₀W₀ was repeated only on a coarser k-mesh and with the smaller bases, with no estimate of the repeat's own error. The corrections for finer meshes and for the largest basis are our DFT code's in both results, and are unchecked."]}, "run_times": {"this_calculation": ["VASP, G₀W₀@r²SCAN quasiparticle energies with their ground state, 3 runs (40 atoms, 2 k-points): from 46 min (1,800 bands, 100 eV screening cutoff) to 1.7 h (3,600 bands, 165 eV screening cutoff) on 60 vCPUs (AMD EPYC), summing to 3.2 h."]}}